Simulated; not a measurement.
{"formula": "BaCuAl", "space_group": "Pnma", "property": "optical response and colour of a metal", "method": {"name": "r²SCAN", "program": "dft", "known_error": "In our tests on 21 metals, its reflectance near 633 nm missed the measured one by 4 percentage points in the median, but by 19 to 28 in copper, TiN and AuAl₂, and in an earlier test by 38 in VN."}, "notes": ["The spectrum is that of independent particles, without local fields or spin–orbit coupling. The free electrons' damping isn't calculated, but taken as 0.1 eV. The transitions between bands are smeared by 0.1 eV, and their lifetimes, which would smooth peaks and dips, are left out.", "A reflectance is a flat surface's at normal incidence, and the colour is that of its mirror reflection in daylight. They and ε are means over polarisations. The film is free-standing and has that mean ε, and the sunlight is AM1.5G. The sphere is far smaller than the wavelength, and a value for a range is a mean over photon energy.", "r²SCAN puts the filled d bands of Cu too high, so any transitions from them begin too low, in a true metal by some tenths of an eV.", "The lowest plasmon is taken as the first energy at which ε₁ rises through zero with an ε₂ under 2, or under 5 if that zero is sharp. The strongest peak of energy loss can lie far higher. Over 8 eV ε₁ often grazes zero, so the plasmon can be many eV wide, and another zero could have counted. Its energy hasn't been tested against measurement."], "caution": "The crystal's structure or ground state is in some doubt; see the notes after the results.", "values": {"unscreened_plasma_energy_of_free_electrons_eV": 1.79, "least_unscreened_plasma_energy_over_polarisations_eV": 1.62, "polarisation_of_plasmon_and_onset": "along a", "lowest_plasmon_eV": 10.54, "interband_onset_eV": null, "reflectance_percent": {"450 nm": 56, "550 nm": 56, "633 nm": 60, "650 nm": 60}, "permittivity_at_633_nm": {"ε1": -3.8, "ε2": 24}, "interband_ε2": {"0.5 eV": 37, "0.75 eV": 37, "1 eV": 34, "1.25 eV": 32, "1.5 eV": 29, "2 eV": 23, "3 eV": 13, "5 eV": 5.1}, "plasmonic_quality_−ε1/ε2_at_633_nm": 0.16, "colour_CIELAB": {"L*": 80, "a*": 3, "b*": 1, "C*": 4}, "sunlight_absorbed_by_an_opaque_piece_percent": 42, "daylight_through_a_10_nm_film_percent": 23, "width_of_hyperbolic_range_eV": 0.0, "absorption_of_a_small_sphere_in_water_um2_per_um3": {"400 to 700 nm": 16, "700 to 1350 nm": 4.2}, "mean_interband_ε2_from_800_to_2500_nm": 34}, "structure": {"cell": {"a": 7.477, "b": 4.76, "c": 8.202}, "sites": [["Ba", "4c", 0.0545, 0.25, 0.1516], ["Cu", "4c", 0.3004, 0.25, 0.8523], ["Al", "4c", 0.1145, 0.25, 0.5551]], "relaxed_in": "r²SCAN", "starting_structure": "a guess, made by putting other elements into a known structure and scaling its cell"}, "ground_state": {"method": "r²SCAN", "program": "dft", "energy_above_hull_meV_per_atom": 133, "magnetic_order": "none"}, "notes_on_the_results": {"notes": ["The free electrons' plasma energy is 1.79 eV (1.9 along a, 1.8 along b and 1.6 along c). The plasmon is given for light polarised along a, where the crystal conducts best. That polarisation's ε₁ first rises through zero at 0.20 eV, but with an ε₂ of 94 that is too damped to count as a plasmon. The lowest zero that is sharp, or has little loss, is the plasmon at 10.54 eV.", "For light polarised along a, the ε₂ of the transitions between bands is already over 1 at 0.3 eV, the lowest energy that is looked at, so no onset is given. A clear window, in which it stays under 1 just above the plasmon, is looked for only where the plasmon lies under 5 eV.", "At 633 nm, by axis, ε is −7.4 + 21i along a, 0.95 + 23i along b and −5.0 + 30i along c. Depending on the polarisation, it reflects 62% along a, 55% along b and 63% along c, a contrast of 8 points.", "The absorption of a small sphere of it in water has no strong, clear peak between 0.5 and 5 eV, but rises to 105 μm² per μm³ by 5 eV. The sphere's plasmon needs ε₁ near −3.5 and a small ε₂.", "From 1.57 eV to 2.01 eV, ε₁ is negative for one polarisation and positive for another. But to count as hyperbolic it has to be larger in size than ε₂ in both, and no such range is 0.05 eV wide. Within that stretch it comes nearest at 1.75 eV, where ε is −3.4 + 27i along a, 3.2 + 25i along b and 3.4 + 36i along c.", "The remaining notes are on the crystal's structure and ground state.", "Started from a learned potential's guess instead, DFT relaxes the crystal into another form, with space group Pnma and 27.56 Å³ per atom, which is 53 meV per atom lower.", "Another structure of this formula, one from Alexandria in space group P4/nmm, lies 89 meV per atom below the crystal."]}, "run_times": {"this_property": ["r²SCAN single point with independent-particle optics (12 atoms, 224 k-points, 112-point k-mesh for the optics, 168 bands, k·p interpolation between the k-points): 3.0 min on 4 vCPUs (Intel Xeon)."]}}